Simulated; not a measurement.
{"formula": "GaAs", "space_group": "F-43m", "property": "point defect", "of": {"defect": "Er on Ga's site"}, "method": {"name": "DD-RSH-CAM supercell at one k-point, with the atoms relaxed from where r²SCAN left them after a search in PBEsol, and corrected for its size, with r²SCAN's changes of energy in a larger supercell of 128 atoms, with the 4f electrons of Er held in the core, as many as Er³⁺ has", "program": "VASP 6.6.1, with our DFT code for the band gap and the permittivities, and pydefect 0.10.1 for the correction", "known_error": "This sort of defect wasn't checked systematically, but donors' levels deeper than 0.1 eV were 0.4 eV from measured ones on average, and anion vacancies' 0.2 eV; any level at which the 4f shell of Er gains or loses an electron is missing, and so is any charge that needs one; those tests had no larger supercell and no relaxation in the hybrid. This method failed a later check on impurities of many sorts, though it would have passed without the cases in Ge. It missed 6 of 24 measured levels, and we allowed at most a fifth. With each missed one put at a band edge, it was off by 19% of the gap on average, and a guess of mid-gap by 28%. That leaves out 82 more, which it hadn't settled or hadn't been run for. Of the 17 in hosts other than Ge it missed 3, and was off by 14%, against that guess's 25%."}, "notes": ["VASP then relaxed the perfect cell and five of the defect's structures in DD-RSH-CAM, on the same lattice. The perfect cell's atoms hardly moved. The valence-band top is the perfect cell's highest level, moved by r²SCAN's step from its k-point to the true top, and the gap of 1.5 eV is DD-RSH-CAM's by our DFT code. DD-RSH-CAM's share of exact exchange falls from 100% at short range to 9% at long range, which is the inverse of the crystal's electronic permittivity, and is half way between at 0.4 Å.", "The 4f electrons of Er are held in the core, so any band edge, level or trapping that they would bring is left out.", "An electron that might trap itself beside it wasn't sought. Only the nearest neighbours are listed, so longer bonds may be left out."], "caution": "Some of these results are doubtful; see the notes after them.", "values": {"host_band_gap_eV": 1.53, "stable_charges": [0], "further_charges_may_be_stable": true, "transition_levels": []}, "structure": {"cell": {"a": 5.666}, "sites": [["Ga", "4a", 0, 0, 0], ["As", "4c", 0.25, 0.25, 0.25]], "relaxed_in": "r²SCAN", "starting_structure": "a measured one from the Crystallography Open Database"}, "ground_state": {"method": "r²SCAN", "program": "our DFT code", "energy_above_hull_meV_per_atom": 0, "magnetic_order": "none"}, "notes_on_the_results": {"notes": ["Charges from +2 to −2 were calculated, in a supercell of 54 atoms whose images lie 12.0 Å apart. There, at one mean-value k-point, away from Γ, VASP relaxed 19 defect structures with PBEsol, and then, with r²SCAN, the best at each charge that the defect held. A relaxation stops, often at its first step in the second functional, once it is predicted to gain under 4 meV more in the first or 8 meV in the second, and that gain is counted. One that runs out of steps may have up to 50 meV left. The size correction (after Kumagai and Oba) uses a static permittivity of 13.6.", "A carrier is widely spread in the hybrid. In so small a cell its exchange with itself and the size correction then make its level too deep, so that isn't settled.", "A charge of +1 isn't counted, since its last carriers are probably the band's own, which only so small a cell holds near the defect.", "With r²SCAN, VASP also relaxed the states that are stable or nearly so in a larger supercell, of 128 atoms whose images lie 16.0 Å apart, and corrected them likewise. That changed their energies by −0.22 eV at +1 and −0.12 eV at 0. DD-RSH-CAM wasn't run in that cell, and its energies at those charges are given the same changes.", "As the Fermi level rises through the gap, the defect's charge seems to go from +1 to 0. (+1/0) isn't settled, and came out 0.05 eV above the valence-band top and 1.48 eV below the conduction-band bottom. No negative state was found to be stable in the gap.", "Counting from the valence-band top, the study from r²SCAN's energies, in HSE06's gap of 1.4 eV, has no level in the gap.", "At a charge of 0, it has 4 As at 2.64 to 2.67 Å, where Ga had 4 As at 2.45 Å. At a charge of +1, with one unpaired electron and 63% of the atoms' spin on one Er and three As, it has 4 As at 2.67 to 2.72 Å, where Ga had 4 As at 2.45 Å, and lies 0.5 Å off the site.", "The defect's own relaxation in DD-RSH-CAM gained 0.02 eV at +2, 0.01 eV at +1, 0.01 eV at 0, 0.56 eV at −1 and 0.53 eV at −2. At a charge of +1 a carrier has a wide orbital, which in so small a cell gains up to 0.15 eV too much by exchange with itself, so it may be bound that much less.", "The functionals r²SCAN, HSE06 and DD-RSH-CAM agree that this defect stays neutral, with no donor or acceptor level. Further charges may be stable in DD-RSH-CAM. These results aren't independent: each hybrid starts from r²SCAN's structures and spins and tries no other charge, and r²SCAN takes HSE06's band edges.", "Across a series of dopants on Ga's site in this crystal, r²SCAN, HSE06 and DD-RSH-CAM mostly agree on the trend of the levels that all three give as values. Among 19 dopants, 142 pairs of those levels have the same charges and lie at least 5% of the gap apart in some functional, and all three put 128 of these pairs in the same order. That leaves out any level that one of them doesn't settle, on which they may agree less. On whether a dopant can turn positive, negative, both or neither anywhere in the gap, they agree for 26 of the 29 whose stable charges all three give.", "The remaining notes are on the crystal's structure and ground state.", "At its size, the gap in r²SCAN is typically 20 to 40% too narrow, by our tests, and can be under half the real one."]}, "run_times": {"this_property": ["Our DFT code, r²SCAN DFPT permittivity and Born charges with their ground state (2 atoms, 8×8×8 k-mesh, further k-points of its own for the field's response): 8 s on 4 vCPUs (Intel Xeon).", "Our DFT code, RPA@r²SCAN dielectric matrix at one q-point with its ground state (2 atoms, 2×2×2 k-mesh, 408 empty bands, 150 eV screening cutoff): 3 s on 4 vCPUs (Intel Xeon).", "Our DFT code, DD-RSH-CAM single point (2 atoms, 7×7×7 k-mesh): 7 s on 16 vCPUs (Intel Xeon).", "Our DFT code, DD-RSH-CAM's screened stand-in single point with band energies (2 atoms, 7×7×7 k-mesh, bands at 1 k-point): 9 s on 16 vCPUs (Intel Xeon).", "Our DFT code, r²SCAN single point (2 atoms, 6×6×6 k-mesh): 3 s on 4 vCPUs (AMD EPYC).", "Our DFT code, HSE06 single point with band energies (2 atoms, 7×7×7 k-mesh, bands at 1 k-point): 8 s on 16 vCPUs (AMD EPYC).", "Our DFT code, r²SCAN single point with band energies (2 atoms, 7×7×7 k-mesh, bands at 4 k-points): 4 s on 4 vCPUs (AMD EPYC).", "Our DFT code, r²SCAN DFPT Γ-point phonons, permittivity and Born charges with their ground state (2 atoms, 8×8×8 k-mesh, further k-points of its own for the field's response): 16 s on 4 vCPUs (Intel Xeon).", "pydefect, finite-size charge corrections, 26 runs: 2 to 4 s each on 4 vCPUs (Intel Xeon), summing to 59 s.", "Its runs, timed or not, include those on the perfect crystal, and the semilocal search for the defect's structures."]}}